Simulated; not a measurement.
{"formula": "Ti2CN", "space_group": "P4/mmm", "property": "dilute substitutional solute", "of": {"solute": "Al"}, "method": {"name": "r²SCAN supercell, relaxed in a fixed cell and corrected for its strain", "program": "dft", "known_error": "In pure non-magnetic metals, plain r²SCAN missed 22 measured heats of solution by 0.13 eV on average and up to 0.5, 32 changes of volume by 0.6 Å³ and up to 3.8, with transition metals' the worst, and 18 bindings with a vacancy by 0.07 eV and up to 0.2, and all three heats at saturation were 0.3 to 0.7 eV too high; no compound was checked."}, "notes": ["One atom of Al took the place of one of Ti or C or N in a supercell of 72 atoms that repeats every 9.6 Å, and the atoms were relaxed in the fixed cell. Each of four unlike sites was calculated.", "No site between the atoms was calculated. Each relaxation kept its starting symmetry, so a lower form with less would have been missed. Zero-point motion and the entropy of vibrations are left out.", "An element's sites are numbered in the order in which the structure lists them."], "caution": "The crystal's structure or ground state is in some doubt; see the notes after the results.", "values": {"replaces": "Ti", "site": ["Ti", "1a", 0, 0, 0], "heat_of_solution_from_its_element_eV": -0.02, "chemical_potential_of_the_replaced_atom_for_that_heat_from_its_element_eV": -2.06, "heat_of_solution_at_saturation_eV": 1.35, "change_of_volume_Å3_per_solute_atom": -1.5}, "structure": {"cell": {"a": 3.025, "c": 4.275}, "sites": [["Ti", "1a", 0, 0, 0], ["Ti", "1d", 0.5, 0.5, 0.5], ["C", "1b", 0, 0, 0.5], ["N", "1c", 0.5, 0.5, 0]], "relaxed_in": "r²SCAN", "starting_structure": "an ordered model of a disordered alloy, made by putting other elements into a structure from the Materials Project or the Crystallography Open Database and relaxing it with the learned potential PET-OMat"}, "ground_state": {"method": "r²SCAN", "program": "dft", "energy_above_hull_meV_per_atom": 6, "magnetic_order": "none"}, "notes_on_the_results": {"notes": ["Its heat of solution on Ti1 is −0.02 eV, counted from fcc Al (space group Fm-3m). That is for the growth of the host that favours the solute most, with a chemical potential, counted from the element at 0 K, of −2.06 eV for Ti, in equilibrium with elemental C and solid Ti₃CN₂ from Alexandria. It would be 0.40 eV on Ti2, 5.31 eV on C and 5.31 eV on N, in the growth that favours each. So those differences aren't site preferences. In a growth in which the host is poorest in Ti, the Al prefers the site of Ti1 to that of C by 6.33 eV. In a growth in which the host is poorest in C, the Al prefers the site of Ti1 to that of C by 4.35 eV. In a growth in which the host is poorest in N, the Al prefers the site of Ti1 to that of N by 4.35 eV. At saturation the heat on Ti1 is 1.35 eV, with chemical potentials, counted from the elements at 0 K, of −1.37 eV for Al and −2.05 eV for Ti, in equilibrium with solid Ti₃C₂N from Alexandria and solid AlN from the Materials Project. That heat depends on how stable solid Ti₃C₂N really is, for which only a predicted structure was used. The higher that is, the less dissolves.", "Relaxing moves the nearest atoms: 2 C by 0.02 Å inwards on average; 4 N by 0.04 Å inwards on average. By the cell's stress and the host's bulk modulus, each atom of Al would shrink the crystal by 1.5 Å³, or 16% of a mean atom's volume. No moment was put on the solute.", "The remaining notes are on the crystal's structure and ground state.", "The crystal lies 6 meV per atom above another structure of this formula, one from our own calculations in space group I4_1/amd."]}, "run_times": {"this_property": ["Choice of a supercell: 3 s on 16 vCPUs (AMD EPYC).", "r²SCAN single point, 11 runs: from 10 s (4 atoms, 3,888 k-points) to 2.8 min (72 atoms, 6×6×6 k-mesh) on 16 vCPUs (AMD EPYC), summing to 14 min.", "r²SCAN relaxation in a fixed cell, 8 runs (72 atoms, 3×3×3 k-mesh): from 28 s (5 steps) to 51 s (6 steps) on 16 vCPUs (AMD EPYC), summing to 4.9 min.", "Together these used 5.2 vCPU-hours.", "Its runs, timed or not, include those on the perfect crystal, but not any shared ones behind its elements' energies and its competing phases."]}}